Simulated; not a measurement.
{"material": "amorphous Be₀.₆Zr₀.₄O₁.₄ on GaN", "family": "amorphous insulators on GaN and silicon carbide", "design": {"channel": "GaN", "host": "Be", "guest": "Zr", "share": 0.4, "nitrogen": 0}, "what": "one periodic stack of amorphous Be₀.₆Zr₀.₄O₁.₄ and GaN(0001), with two interfaces", "formula": "Be32Ga120Zr21H18N120O83", "method": "Quenched from the melt with the learned potential PET-MAD, and partly relaxed in r²SCAN with the channel's inner planes held. The barriers use this stack's line-up, HSE06 edges for the channel, and dielectric-dependent PBE0 edges for the vibrating glass. The channel is two mirrored halves, whose backs are capped with hydrogen and face each other across a gap.", "check_against_measurements": {"summary": "Barriers for holes were compared with 18 photoemission values from three groups, mostly of simple oxides on GaN. A change of insulator within one group's values was 0.63 eV off, against 1.03 eV for predicting no change, but among the metal oxides alone it was hardly better than predicting no change. Barriers for electrons failed the same check (1.6 eV off, no better than no change), and oxynitrides, the interface's own dipole and the other properties are unchecked.", "properties": {"barrier for holes": {"bar": "missed, with an error in a change of 0.63 eV, where 0.5 was allowed and predicting no change gives 1.03", "least_change_taken_as_resolved": "0.65 eV"}}, "failed": {"barrier for electrons": "an error in a change of 1.63 eV, against a bar of 0.50 and 1.60 for predicting no change"}}, "known_limit": "Against 12 measured cases on GaN and SiC, ten of this method's conduction edges were within about 0.8 eV, as often high as low. MgO's was about 3 eV too low, and that of an oxide of Al and Ti 1.5 eV too high. So a change in the barrier for electrons between insulators was no better than predicting none.", "caveats": ["By our own rule, a cell is partly crystallised if its cations' strongest Bragg peak is over half a perfect crystal's. Glassy ones have 0.15 to 0.4 of it, and some lie between.", "The hybrid's gaps of these glasses can miss those of real films by about 2 eV either way. Silica's is 9.9 eV against a measured 8.9 (Afanas'ev and Stesmans, 2000), and MgO's barriers on GaN are 2.3 eV for holes and 0.1 for electrons, against a measured 1.2 and 2.8 (Supardan and colleagues, 2019)."], "quench_ps": 14.4, "partly_crystallised": false, "strongest_bragg_peak_of_the_cations": 0.167, "barriers_ev": {"electrons": 2.031, "holes": 1.262}, "r2scan_gap_at_one_k_point_ev": 2.213, "largest_force_left_ev_angstrom": 0.063, "structure_from_learned_potential": {"lattice_angstrom": [[9.567, 5.524, 0.0], [-9.567, 5.524, 0.0], [0.0, 0.0, 45.224]], "sites_fractional": [["Ga", 0.9972, 0.5004, 0.6189], ["Ga", 0.1614, 0.8422, 0.6208], ["Ga", 0.0029, 0.0082, 0.6224], ["Ga", 0.1724, 0.3387, 0.6163], ["Ga", 0.3234, 0.6748, 0.6224], ["Ga", 0.3342, 0.166, 0.6214], ["Ga", 0.4994, 0.5042, 0.6215], ["Ga", 0.6573, 0.8296, 0.6223], ["Ga", 0.5012, 0.0052, 0.6201], ["Ga", 0.6712, 0.3354, 0.6215], ["Ga", 0.8337, 0.6705, 0.6203], ["Ga", 0.8365, 0.1688, 0.6178], ["N", 0.16, 0.6726, 0.6063], ["N", 0.3336, 0.0014, 0.6059], ["N", 0.1701, 0.1685, 0.6053], ["N", 0.3367, 0.5133, 0.6066], ["N", 0.4947, 0.8346, 0.607], ["N", 0.5017, 0.3359, 0.6083], ["N", 0.6648, 0.6685, 0.607], ["N", 0.8292, 0.9957, 0.6079], ["N", 0.6686, 0.1689, 0.6057], ["N", 0.8316, 0.5027, 0.6059], ["N", 0.9964, 0.8403, 0.6063], ["N", 0.0033, 0.3363, 0.6042], ["Ga", 0.1663, 0.6677, 0.5632], ["Ga", 0.3332, 1.0, 0.5631], ["Ga", 0.167, 0.1656, 0.5627], ["Ga", 0.3348, 0.5031, 0.5632], ["Ga", 0.4991, 0.8331, 0.5636], ["Ga", 0.5002, 0.3334, 0.564], ["Ga", 0.6664, 0.667, 0.5636], ["Ga", 0.833, 0.9983, 0.5637], ["Ga", 0.6664, 0.1669, 0.5628], ["Ga", 0.8328, 0.5002, 0.563], ["Ga", 0.9997, 0.8344, 0.5633], ["Ga", 0.0004, 0.334, 0.5619], ["N", 0.0, 0.5, 0.5488], ["N", 0.1667, 0.8333, 0.5488], ["N", 0.0, 0.0, 0.5488], ["N", 0.1667, 0.3333, 0.5488], ["N", 0.3333, 0.6667, 0.5488], ["N", 0.3333, 0.1667, 0.5488], ["N", 0.5, 0.5, 0.5488], ["N", 0.6667, 0.8333, 0.5488], ["N", 0.5, 0.0, 0.5488], ["N", 0.6667, 0.3333, 0.5488], ["N", 0.8333, 0.6667, 0.5488], ["N", 0.8333, 0.1667, 0.5488], ["Ga", 0.0, 0.5, 0.5056], ["Ga", 0.1667, 0.8333, 0.5056], ["Ga", 0.0, 0.0, 0.5056], ["Ga", 0.1667, 0.3333, 0.5056], ["Ga", 0.3333, 0.6667, 0.5056], ["Ga", 0.3333, 0.1667, 0.5056], ["Ga", 0.5, 0.5, 0.5056], ["Ga", 0.6667, 0.8333, 0.5056], ["Ga", 0.5, 0.0, 0.5056], ["Ga", 0.6667, 0.3333, 0.5056], ["Ga", 0.8333, 0.6667, 0.5056], ["Ga", 0.8333, 0.1667, 0.5056], ["N", 0.1667, 0.6667, 0.4914], ["N", 0.3333, 1.0, 0.4914], ["N", 0.1667, 0.1667, 0.4914], ["N", 0.3333, 0.5, 0.4914], ["N", 0.5, 0.8333, 0.4914], ["N", 0.5, 0.3333, 0.4914], ["N", 0.6667, 0.6667, 0.4914], ["N", 0.8333, 1.0, 0.4914], ["N", 0.6667, 0.1667, 0.4914], ["N", 0.8333, 0.5, 0.4914], ["N", 0.0, 0.8333, 0.4914], ["N", 1.0, 0.3333, 0.4914], ["Ga", 0.1667, 0.6667, 0.4481], ["Ga", 0.3333, 1.0, 0.4481], ["Ga", 0.1667, 0.1667, 0.4481], ["Ga", 0.3333, 0.5, 0.4481], ["Ga", 0.5, 0.8333, 0.4481], ["Ga", 0.5, 0.3333, 0.4481], ["Ga", 0.6667, 0.6667, 0.4481], ["Ga", 0.8333, 1.0, 0.4481], ["Ga", 0.6667, 0.1667, 0.4481], ["Ga", 0.8333, 0.5, 0.4481], ["Ga", 0.0, 0.8333, 0.4481], ["Ga", 1.0, 0.3333, 0.4481], ["N", 0.0, 0.5, 0.434], ["N", 0.1667, 0.8333, 0.434], ["N", 0.0, 0.0, 0.434], ["N", 0.1667, 0.3333, 0.434], ["N", 0.3333, 0.6667, 0.434], ["N", 0.3333, 0.1667, 0.434], ["N", 0.5, 0.5, 0.434], ["N", 0.6667, 0.8333, 0.434], ["N", 0.5, 0.0, 0.434], ["N", 0.6667, 0.3333, 0.434], ["N", 0.8333, 0.6667, 0.434], ["N", 0.8333, 0.1667, 0.434], ["Ga", 0.0, 0.5, 0.3907], ["Ga", 0.1667, 0.8333, 0.3907], ["Ga", 0.0, 0.0, 0.3907], ["Ga", 0.1667, 0.3333, 0.3907], ["Ga", 0.3333, 0.6667, 0.3907], ["Ga", 0.3333, 0.1667, 0.3907], ["Ga", 0.5, 0.5, 0.3907], ["Ga", 0.6667, 0.8333, 0.3907], ["Ga", 0.5, 0.0, 0.3907], ["Ga", 0.6667, 0.3333, 0.3907], ["Ga", 0.8333, 0.6667, 0.3907], ["Ga", 0.8333, 0.1667, 0.3907], ["N", 0.1667, 0.6667, 0.3765], ["N", 0.3333, 1.0, 0.3765], ["N", 0.1667, 0.1667, 0.3765], ["N", 0.3333, 0.5, 0.3765], ["N", 0.5, 0.8333, 0.3765], ["N", 0.5, 0.3333, 0.3765], ["N", 0.6667, 0.6667, 0.3765], ["N", 0.8333, 1.0, 0.3765], ["N", 0.6667, 0.1667, 0.3765], ["N", 0.8333, 0.5, 0.3765], ["N", 0.0, 0.8333, 0.3765], ["N", 1.0, 0.3333, 0.3765], ["H", 0.3333, 1.0, 0.354], ["H", 0.1667, 0.1667, 0.354], ["H", 0.3333, 0.5, 0.354], ["H", 0.5, 0.8333, 0.354], ["H", 0.6667, 0.6667, 0.354], ["H", 0.6667, 0.1667, 0.354], ["H", 0.8333, 0.5, 0.354], ["H", 0.0, 0.8333, 0.354], ["H", 1.0, 0.3333, 0.354], ["Ga", 0.9931, 0.4951, 0.0012], ["Ga", 0.1651, 0.8275, 0.9994], ["Ga", 0.0032, 0.9991, 0.9983], ["Ga", 0.1694, 0.3353, 0.0005], ["Ga", 0.3315, 0.6595, 0.0], ["Ga", 0.3298, 0.1598, 0.9967], ["Ga", 0.4997, 0.4959, 0.0018], ["Ga", 0.6662, 0.8314, 0.007], ["Ga", 0.4966, 0.9948, 0.9994], ["Ga", 0.6639, 0.3274, 0.0013], ["Ga", 0.8241, 0.6552, 0.9991], ["Ga", 0.8364, 0.1667, 0.9997], ["N", 0.165, 0.6614, 0.0137], ["N", 0.3309, 0.9948, 0.014], ["N", 0.1675, 0.1664, 0.0133], ["N", 0.3344, 0.4987, 0.0156], ["N", 0.4977, 0.8293, 0.0141], ["N", 0.4956, 0.3261, 0.0138], ["N", 0.6654, 0.6652, 0.0152], ["N", 0.8351, 0.9975, 0.0137], ["N", 0.6658, 0.1589, 0.0138], ["N", 0.8288, 0.4948, 0.016], ["N", 0.9949, 0.8264, 0.0121], ["N", 0.0011, 0.3322, 0.015], ["Ga", 0.1663, 0.6661, 0.0571], ["Ga", 0.3329, 0.9999, 0.0569], ["Ga", 0.1678, 0.1671, 0.0567], ["Ga", 0.3331, 0.4998, 0.0579], ["Ga", 0.4981, 0.833, 0.058], ["Ga", 0.4988, 0.3313, 0.0571], ["Ga", 0.6669, 0.6651, 0.0585], ["Ga", 0.8357, 0.0016, 0.0578], ["Ga", 0.6667, 0.1656, 0.0571], ["Ga", 0.8329, 0.4994, 0.058], ["Ga", 0.9993, 0.8323, 0.0563], ["Ga", 0.0007, 0.3337, 0.0576], ["N", 0.0, 0.5, 0.0716], ["N", 0.1667, 0.8333, 0.0716], ["N", 0.0, 0.0, 0.0716], ["N", 0.1667, 0.3333, 0.0716], ["N", 0.3333, 0.6667, 0.0716], ["N", 0.3333, 0.1667, 0.0716], ["N", 0.5, 0.5, 0.0716], ["N", 0.6667, 0.8333, 0.0716], ["N", 0.5, 0.0, 0.0716], ["N", 0.6667, 0.3333, 0.0716], ["N", 0.8333, 0.6667, 0.0716], ["N", 0.8333, 0.1667, 0.0716], ["Ga", 0.0, 0.5, 0.1149], ["Ga", 0.1667, 0.8333, 0.1149], ["Ga", 0.0, 0.0, 0.1149], ["Ga", 0.1667, 0.3333, 0.1149], ["Ga", 0.3333, 0.6667, 0.1149], ["Ga", 0.3333, 0.1667, 0.1149], ["Ga", 0.5, 0.5, 0.1149], ["Ga", 0.6667, 0.8333, 0.1149], ["Ga", 0.5, 0.0, 0.1149], ["Ga", 0.6667, 0.3333, 0.1149], ["Ga", 0.8333, 0.6667, 0.1149], ["Ga", 0.8333, 0.1667, 0.1149], ["N", 0.1667, 0.6667, 0.129], ["N", 0.3333, 1.0, 0.129], ["N", 0.1667, 0.1667, 0.129], ["N", 0.3333, 0.5, 0.129], ["N", 0.5, 0.8333, 0.129], ["N", 0.5, 0.3333, 0.129], ["N", 0.6667, 0.6667, 0.129], ["N", 0.8333, 1.0, 0.129], ["N", 0.6667, 0.1667, 0.129], ["N", 0.8333, 0.5, 0.129], ["N", 0.0, 0.8333, 0.129], ["N", 1.0, 0.3333, 0.129], ["Ga", 0.1667, 0.6667, 0.1723], ["Ga", 0.3333, 1.0, 0.1723], ["Ga", 0.1667, 0.1667, 0.1723], ["Ga", 0.3333, 0.5, 0.1723], ["Ga", 0.5, 0.8333, 0.1723], ["Ga", 0.5, 0.3333, 0.1723], ["Ga", 0.6667, 0.6667, 0.1723], ["Ga", 0.8333, 1.0, 0.1723], ["Ga", 0.6667, 0.1667, 0.1723], ["Ga", 0.8333, 0.5, 0.1723], ["Ga", 0.0, 0.8333, 0.1723], ["Ga", 1.0, 0.3333, 0.1723], ["N", 0.0, 0.5, 0.1864], ["N", 0.1667, 0.8333, 0.1864], ["N", 0.0, 0.0, 0.1864], ["N", 0.1667, 0.3333, 0.1864], ["N", 0.3333, 0.6667, 0.1864], ["N", 0.3333, 0.1667, 0.1864], ["N", 0.5, 0.5, 0.1864], ["N", 0.6667, 0.8333, 0.1864], ["N", 0.5, 0.0, 0.1864], ["N", 0.6667, 0.3333, 0.1864], ["N", 0.8333, 0.6667, 0.1864], ["N", 0.8333, 0.1667, 0.1864], ["Ga", 0.0, 0.5, 0.2297], ["Ga", 0.1667, 0.8333, 0.2297], ["Ga", 0.0, 0.0, 0.2297], ["Ga", 0.1667, 0.3333, 0.2297], ["Ga", 0.3333, 0.6667, 0.2297], ["Ga", 0.3333, 0.1667, 0.2297], ["Ga", 0.5, 0.5, 0.2297], ["Ga", 0.6667, 0.8333, 0.2297], ["Ga", 0.5, 0.0, 0.2297], ["Ga", 0.6667, 0.3333, 0.2297], ["Ga", 0.8333, 0.6667, 0.2297], ["Ga", 0.8333, 0.1667, 0.2297], ["N", 0.1667, 0.6667, 0.2439], ["N", 0.3333, 1.0, 0.2439], ["N", 0.1667, 0.1667, 0.2439], ["N", 0.3333, 0.5, 0.2439], ["N", 0.5, 0.8333, 0.2439], ["N", 0.5, 0.3333, 0.2439], ["N", 0.6667, 0.6667, 0.2439], ["N", 0.8333, 1.0, 0.2439], ["N", 0.6667, 0.1667, 0.2439], ["N", 0.8333, 0.5, 0.2439], ["N", 0.0, 0.8333, 0.2439], ["N", 1.0, 0.3333, 0.2439], ["H", 0.3333, 1.0, 0.2664], ["H", 0.1667, 0.1667, 0.2664], ["H", 0.3333, 0.5, 0.2664], ["H", 0.5, 0.8333, 0.2664], ["H", 0.6667, 0.6667, 0.2664], ["H", 0.6667, 0.1667, 0.2664], ["H", 0.8333, 0.5, 0.2664], ["H", 0.0, 0.8333, 0.2664], ["H", 1.0, 0.3333, 0.2664], ["Zr", 0.4383, 0.6204, 0.8779], ["Be", 0.0291, 0.0133, 0.7313], ["O", 0.8227, 0.4722, 0.814], ["Zr", 0.8455, 0.6622, 0.7018], ["O", 0.9502, 0.3182, 0.7616], ["O", 0.975, 0.84, 0.7256], ["Be", 0.07, 0.1498, 0.8891], ["Be", 0.6443, 0.3255, 0.6905], ["O", 0.4457, 0.8225, 0.7971], ["O", 0.7947, 0.9315, 0.9297], ["O", 0.0809, 0.5424, 0.7916], ["O", 0.3316, 0.1384, 0.6622], ["O", 0.2318, 0.9357, 0.7724], ["Zr", 0.644, 0.5055, 0.8306], ["Be", 0.6833, 0.0651, 0.8733], ["O", 0.396, 0.5089, 0.9144], ["Be", 0.8539, 0.3284, 0.6702], ["Zr", 0.1448, 0.9617, 0.9312], ["O", 0.755, 0.5759, 0.9629], ["O", 0.6426, 0.1272, 0.9004], ["O", 0.6714, 0.6761, 0.7084], ["Be", 0.3943, 0.1265, 0.8265], ["Be", 0.8964, 0.7758, 0.8253], ["O", 0.0806, 0.6702, 0.7026], ["O", 0.1697, 0.8161, 0.9583], ["O", 0.2947, 0.3472, 0.7072], ["O", 0.2122, 0.7256, 0.7526], ["O", 0.5401, 0.7417, 0.8391], ["O", 0.8858, 0.1767, 0.9609], ["O", 0.2352, 0.4939, 0.8602], ["O", 0.0118, 0.7234, 0.8078], ["O", 0.3502, 1.0, 0.913], ["Zr", 0.1348, 0.0106, 0.7992], ["O", 0.5354, 0.1542, 0.8091], ["Be", 0.5384, 0.277, 0.8758], ["O", 0.6499, 0.6646, 0.8949], ["Be", 0.3423, 0.384, 0.6742], ["O", 0.1878, 0.0668, 0.7127], ["O", 0.9634, 0.9425, 0.8266], ["O", 0.8349, 0.6747, 0.6605], ["Be", 0.559, 0.6478, 0.6809], ["O", 0.7933, 0.0047, 0.8687], ["Be", 0.8045, 0.4657, 0.9505], ["O", 0.0724, 0.5033, 0.9049], ["Zr", 0.8105, 0.1527, 0.7361], ["O", 0.2066, 0.341, 0.6563], ["O", 0.9905, 0.4728, 0.6591], ["Zr", 0.0266, 0.3593, 0.9369], ["Be", 0.9426, 0.6024, 0.8342], ["O", 0.864, 0.29, 0.7055], ["O", 0.2661, 0.9549, 0.8274], ["O", 0.5185, 0.3155, 0.9087], ["O", 0.5975, 0.7925, 0.6623], ["O", 0.5612, 0.3904, 0.795], ["Be", 0.9213, 0.0735, 0.9412], ["O", 0.5412, 0.9796, 0.8501], ["Zr", 0.2364, 0.7752, 0.7985], ["Be", 0.2887, 0.4918, 0.7156], ["Be", 0.1037, 0.5015, 0.871], ["Be", 0.9387, 0.5632, 0.7887], ["O", 0.7102, 0.3235, 0.6609], ["O", 0.4389, 0.6483, 0.7065], ["Be", 0.8045, 0.3687, 0.8429], ["O", 0.1943, 0.3929, 0.9605], ["O", 0.0268, 0.0207, 0.958], ["Zr", 0.3285, 0.8062, 0.9333], ["Be", 0.5156, 0.235, 0.7372], ["O", 0.9492, 0.0995, 0.7197], ["Be", 0.2095, 0.7918, 0.6778], ["Be", 0.2954, 0.2229, 0.7241], ["Zr", 0.2511, 0.3531, 0.8326], ["O", 0.4832, 0.5059, 0.9622], ["O", 0.9392, 0.7755, 0.9178], ["Be", 0.5577, 0.6672, 0.729], ["O", 0.1678, 0.7827, 0.8976], ["Zr", 0.0804, 0.5255, 0.7402], ["O", 0.0094, 0.1958, 0.9142], ["Be", 0.764, 0.4222, 0.7424], ["Zr", 0.1725, 0.8671, 0.7306], ["Zr", 0.9591, 0.6273, 0.8944], ["Zr", 0.5362, 0.1564, 0.931], ["Be", 0.4011, 0.3201, 0.7837], ["O", 0.7402, 0.7017, 0.8115], ["O", 0.5157, 0.1988, 0.7043], ["O", 0.2943, 0.754, 0.8422], ["O", 0.7921, 0.4883, 0.9163], ["Zr", 0.3388, 0.9274, 0.8684], ["O", 0.6304, 0.9761, 0.7213], ["O", 0.7734, 0.2058, 0.8408], ["O", 0.3482, 0.4298, 0.7927], ["O", 0.1415, 0.4617, 0.7008], ["Zr", 0.6031, 0.5108, 0.9262], ["O", 0.6656, 0.31, 0.9607], ["Be", 0.1728, 0.0321, 0.674], ["O", 0.4159, 0.7804, 0.8967], ["O", 0.3453, 0.6606, 0.9587], ["Zr", 0.495, 0.8619, 0.6907], ["O", 0.3044, 0.1994, 0.8115], ["O", 0.3215, 0.124, 0.9571], ["O", 0.9785, 0.5095, 0.8558], ["O", 0.4204, 0.1442, 0.8613], ["O", 0.1488, 0.8728, 0.6613], ["O", 0.9007, 0.5436, 0.7546], ["O", 0.0539, 0.2926, 0.8126], ["O", 0.7286, 0.4527, 0.7114], ["Zr", 0.038, 0.2294, 0.6833], ["O", 0.487, 0.5015, 0.6629], ["Zr", 0.8347, 0.8627, 0.896], ["Be", 0.426, 0.0826, 0.6802], ["O", 0.764, 0.9961, 0.7969], ["Be", 0.6041, 0.2781, 0.788], ["O", 0.0454, 0.0574, 0.6628], ["O", 0.458, 0.4602, 0.8511], ["O", 0.0657, 0.0123, 0.896], ["O", 0.8796, 0.6787, 0.8557], ["O", 0.5314, 0.6584, 0.7625], ["Be", 0.3535, 0.5145, 0.9478], ["Be", 0.3747, 0.5367, 0.7689], ["Be", 0.1227, 0.5618, 0.6782], ["O", 0.0615, 0.0495, 0.765], ["Zr", 0.9021, 0.1015, 0.8311], ["O", 0.5049, 0.0107, 0.6613], ["O", 0.3305, 0.9106, 0.701], ["O", 0.0982, 0.1949, 0.8569], ["O", 0.9475, 0.4683, 0.9613], ["O", 0.3958, 0.2523, 0.7511], ["O", 0.674, 0.3765, 0.8583], ["Be", 0.6167, 0.1133, 0.8295], ["O", 0.6561, 0.275, 0.7558], ["O", 0.2713, 0.6961, 0.6634], ["Zr", 0.622, 0.7934, 0.7976], ["Be", 0.4565, 0.8234, 0.8332], ["Be", 0.0291, 0.3813, 0.7907], ["O", 0.8773, 0.1973, 0.6578], ["O", 0.254, 0.5059, 0.7489], ["O", 0.4848, 0.9731, 0.9583]]}, "structure_after_r2scan": {"lattice_angstrom": [[9.567, 5.524, 0.0], [-9.567, 5.524, 0.0], [0.0, 0.0, 45.224]], "sites_fractional": [["Ga", 0.9986, 0.5011, 0.6191], ["Ga", 0.1628, 0.8427, 0.6209], ["Ga", 0.0041, 0.0088, 0.6223], ["Ga", 0.1734, 0.3393, 0.6165], ["Ga", 0.3243, 0.6755, 0.6225], ["Ga", 0.3352, 0.1666, 0.6213], ["Ga", 0.5004, 0.5052, 0.6213], ["Ga", 0.6582, 0.8304, 0.6222], ["Ga", 0.5021, 0.0057, 0.6201], ["Ga", 0.6726, 0.3362, 0.6215], ["Ga", 0.835, 0.671, 0.6201], ["Ga", 0.8379, 0.1699, 0.618], ["N", 0.1611, 0.6732, 0.6063], ["N", 0.3348, 0.0021, 0.6058], ["N", 0.1712, 0.1692, 0.6052], ["N", 0.3375, 0.514, 0.6065], ["N", 0.4956, 0.8353, 0.607], ["N", 0.503, 0.3368, 0.6082], ["N", 0.666, 0.6695, 0.6069], ["N", 0.8304, 0.9968, 0.608], ["N", 0.6698, 0.1696, 0.6058], ["N", 0.8331, 0.5033, 0.6058], ["N", 0.9978, 0.841, 0.6063], ["N", 0.0046, 0.3373, 0.6042], ["Ga", 0.1663, 0.6679, 0.5633], ["Ga", 0.3334, 0.0001, 0.5631], ["Ga", 0.1672, 0.1658, 0.5628], ["Ga", 0.3348, 0.5033, 0.5632], ["Ga", 0.499, 0.8333, 0.5637], ["Ga", 0.5004, 0.3335, 0.5641], ["Ga", 0.6666, 0.6672, 0.5636], ["Ga", 0.8331, 0.9985, 0.5638], ["Ga", 0.6666, 0.167, 0.5629], ["Ga", 0.8331, 0.5003, 0.563], ["Ga", 1.0, 0.8346, 0.5634], ["Ga", 0.0007, 0.3342, 0.562], ["N", 0.0, 0.5, 0.5488], ["N", 0.1667, 0.8333, 0.5488], ["N", 0.0, 0.0, 0.5488], ["N", 0.1667, 0.3333, 0.5488], ["N", 0.3333, 0.6667, 0.5488], ["N", 0.3333, 0.1667, 0.5488], ["N", 0.5, 0.5, 0.5488], ["N", 0.6667, 0.8333, 0.5488], ["N", 0.5, 0.0, 0.5488], ["N", 0.6667, 0.3333, 0.5488], ["N", 0.8333, 0.6667, 0.5488], ["N", 0.8333, 0.1667, 0.5488], ["Ga", 0.0, 0.5, 0.5056], ["Ga", 0.1667, 0.8333, 0.5056], ["Ga", 0.0, 0.0, 0.5056], ["Ga", 0.1667, 0.3333, 0.5056], ["Ga", 0.3333, 0.6667, 0.5056], ["Ga", 0.3333, 0.1667, 0.5056], ["Ga", 0.5, 0.5, 0.5056], ["Ga", 0.6667, 0.8333, 0.5056], ["Ga", 0.5, 0.0, 0.5056], ["Ga", 0.6667, 0.3333, 0.5056], ["Ga", 0.8333, 0.6667, 0.5056], ["Ga", 0.8333, 0.1667, 0.5056], ["N", 0.1667, 0.6667, 0.4914], ["N", 0.3333, 1.0, 0.4914], ["N", 0.1667, 0.1667, 0.4914], ["N", 0.3333, 0.5, 0.4914], ["N", 0.5, 0.8333, 0.4914], ["N", 0.5, 0.3333, 0.4914], ["N", 0.6667, 0.6667, 0.4914], ["N", 0.8333, 1.0, 0.4914], ["N", 0.6667, 0.1667, 0.4914], ["N", 0.8333, 0.5, 0.4914], ["N", 0.0, 0.8333, 0.4914], ["N", 1.0, 0.3333, 0.4914], ["Ga", 0.1667, 0.6667, 0.4481], ["Ga", 0.3333, 1.0, 0.4481], ["Ga", 0.1667, 0.1667, 0.4481], ["Ga", 0.3333, 0.5, 0.4481], ["Ga", 0.5, 0.8333, 0.4481], ["Ga", 0.5, 0.3333, 0.4481], ["Ga", 0.6667, 0.6667, 0.4481], ["Ga", 0.8333, 1.0, 0.4481], ["Ga", 0.6667, 0.1667, 0.4481], ["Ga", 0.8333, 0.5, 0.4481], ["Ga", 0.0, 0.8333, 0.4481], ["Ga", 1.0, 0.3333, 0.4481], ["N", 0.0, 0.5, 0.434], ["N", 0.1667, 0.8333, 0.434], ["N", 0.0, 0.0, 0.434], ["N", 0.1667, 0.3333, 0.434], ["N", 0.3333, 0.6667, 0.434], ["N", 0.3333, 0.1667, 0.434], ["N", 0.5, 0.5, 0.434], ["N", 0.6667, 0.8333, 0.434], ["N", 0.5, 0.0, 0.434], ["N", 0.6667, 0.3333, 0.434], ["N", 0.8333, 0.6667, 0.434], ["N", 0.8333, 0.1667, 0.434], ["Ga", 0.0, 0.5, 0.3907], ["Ga", 0.1667, 0.8333, 0.3907], ["Ga", 0.0, 0.0, 0.3907], ["Ga", 0.1667, 0.3333, 0.3907], ["Ga", 0.3333, 0.6667, 0.3907], ["Ga", 0.3333, 0.1667, 0.3907], ["Ga", 0.5, 0.5, 0.3907], ["Ga", 0.6667, 0.8333, 0.3907], ["Ga", 0.5, 0.0, 0.3907], ["Ga", 0.6667, 0.3333, 0.3907], ["Ga", 0.8333, 0.6667, 0.3907], ["Ga", 0.8333, 0.1667, 0.3907], ["N", 0.1667, 0.6667, 0.3765], ["N", 0.3333, 1.0, 0.3765], ["N", 0.1667, 0.1667, 0.3765], ["N", 0.3333, 0.5, 0.3765], ["N", 0.5, 0.8333, 0.3765], ["N", 0.5, 0.3333, 0.3765], ["N", 0.6667, 0.6667, 0.3765], ["N", 0.8333, 1.0, 0.3765], ["N", 0.6667, 0.1667, 0.3765], ["N", 0.8333, 0.5, 0.3765], ["N", 0.0, 0.8333, 0.3765], ["N", 1.0, 0.3333, 0.3765], ["H", 0.3333, 1.0, 0.354], ["H", 0.1667, 0.1667, 0.354], ["H", 0.3333, 0.5, 0.354], ["H", 0.5, 0.8333, 0.354], ["H", 0.6667, 0.6667, 0.354], ["H", 0.6667, 0.1667, 0.354], ["H", 0.8333, 0.5, 0.354], ["H", 0.0, 0.8333, 0.354], ["H", 1.0, 0.3333, 0.354], ["Ga", 0.9941, 0.495, 0.0008], ["Ga", 0.1666, 0.8277, 0.9991], ["Ga", 0.0048, 0.9996, 0.9983], ["Ga", 0.1711, 0.3357, 0.0002], ["Ga", 0.3326, 0.6597, 0.9997], ["Ga", 0.3319, 0.1606, 0.9967], ["Ga", 0.5004, 0.4959, 0.0017], ["Ga", 0.6671, 0.8315, 0.0066], ["Ga", 0.4974, 0.9947, 0.9992], ["Ga", 0.6652, 0.328, 0.0009], ["Ga", 0.8256, 0.6558, 0.9987], ["Ga", 0.8375, 0.1664, 0.9994], ["N", 0.166, 0.6614, 0.0135], ["N", 0.3319, 0.9951, 0.014], ["N", 0.1693, 0.167, 0.0132], ["N", 0.3355, 0.4992, 0.0156], ["N", 0.4985, 0.8294, 0.0141], ["N", 0.4975, 0.3267, 0.0138], ["N", 0.6666, 0.6652, 0.015], ["N", 0.8364, 0.9976, 0.0137], ["N", 0.667, 0.1595, 0.0135], ["N", 0.83, 0.4951, 0.0157], ["N", 0.9966, 0.8269, 0.012], ["N", 0.0025, 0.3323, 0.0147], ["Ga", 0.1663, 0.6661, 0.0569], ["Ga", 0.3329, 0.9999, 0.0568], ["Ga", 0.1681, 0.1674, 0.0566], ["Ga", 0.3331, 0.4998, 0.0579], ["Ga", 0.4981, 0.8331, 0.0579], ["Ga", 0.4989, 0.3312, 0.057], ["Ga", 0.6671, 0.6652, 0.0583], ["Ga", 0.8358, 0.0017, 0.0577], ["Ga", 0.6668, 0.1657, 0.0569], ["Ga", 0.833, 0.4994, 0.0578], ["Ga", 0.9995, 0.8322, 0.0562], ["Ga", 0.0009, 0.3338, 0.0574], ["N", 0.0, 0.5, 0.0716], ["N", 0.1667, 0.8333, 0.0716], ["N", 0.0, 0.0, 0.0716], ["N", 0.1667, 0.3333, 0.0716], ["N", 0.3333, 0.6667, 0.0716], ["N", 0.3333, 0.1667, 0.0716], ["N", 0.5, 0.5, 0.0716], ["N", 0.6667, 0.8333, 0.0716], ["N", 0.5, 0.0, 0.0716], ["N", 0.6667, 0.3333, 0.0716], ["N", 0.8333, 0.6667, 0.0716], ["N", 0.8333, 0.1667, 0.0716], ["Ga", 0.0, 0.5, 0.1149], ["Ga", 0.1667, 0.8333, 0.1149], ["Ga", 0.0, 0.0, 0.1149], ["Ga", 0.1667, 0.3333, 0.1149], ["Ga", 0.3333, 0.6667, 0.1149], ["Ga", 0.3333, 0.1667, 0.1149], ["Ga", 0.5, 0.5, 0.1149], ["Ga", 0.6667, 0.8333, 0.1149], ["Ga", 0.5, 0.0, 0.1149], ["Ga", 0.6667, 0.3333, 0.1149], ["Ga", 0.8333, 0.6667, 0.1149], ["Ga", 0.8333, 0.1667, 0.1149], ["N", 0.1667, 0.6667, 0.129], ["N", 0.3333, 1.0, 0.129], ["N", 0.1667, 0.1667, 0.129], ["N", 0.3333, 0.5, 0.129], ["N", 0.5, 0.8333, 0.129], ["N", 0.5, 0.3333, 0.129], ["N", 0.6667, 0.6667, 0.129], ["N", 0.8333, 1.0, 0.129], ["N", 0.6667, 0.1667, 0.129], ["N", 0.8333, 0.5, 0.129], ["N", 0.0, 0.8333, 0.129], ["N", 1.0, 0.3333, 0.129], ["Ga", 0.1667, 0.6667, 0.1723], ["Ga", 0.3333, 1.0, 0.1723], ["Ga", 0.1667, 0.1667, 0.1723], ["Ga", 0.3333, 0.5, 0.1723], ["Ga", 0.5, 0.8333, 0.1723], ["Ga", 0.5, 0.3333, 0.1723], ["Ga", 0.6667, 0.6667, 0.1723], ["Ga", 0.8333, 1.0, 0.1723], ["Ga", 0.6667, 0.1667, 0.1723], ["Ga", 0.8333, 0.5, 0.1723], ["Ga", 0.0, 0.8333, 0.1723], ["Ga", 1.0, 0.3333, 0.1723], ["N", 0.0, 0.5, 0.1864], ["N", 0.1667, 0.8333, 0.1864], ["N", 0.0, 0.0, 0.1864], ["N", 0.1667, 0.3333, 0.1864], ["N", 0.3333, 0.6667, 0.1864], ["N", 0.3333, 0.1667, 0.1864], ["N", 0.5, 0.5, 0.1864], ["N", 0.6667, 0.8333, 0.1864], ["N", 0.5, 0.0, 0.1864], ["N", 0.6667, 0.3333, 0.1864], ["N", 0.8333, 0.6667, 0.1864], ["N", 0.8333, 0.1667, 0.1864], ["Ga", 0.0, 0.5, 0.2297], ["Ga", 0.1667, 0.8333, 0.2297], ["Ga", 0.0, 0.0, 0.2297], ["Ga", 0.1667, 0.3333, 0.2297], ["Ga", 0.3333, 0.6667, 0.2297], ["Ga", 0.3333, 0.1667, 0.2297], ["Ga", 0.5, 0.5, 0.2297], ["Ga", 0.6667, 0.8333, 0.2297], ["Ga", 0.5, 0.0, 0.2297], ["Ga", 0.6667, 0.3333, 0.2297], ["Ga", 0.8333, 0.6667, 0.2297], ["Ga", 0.8333, 0.1667, 0.2297], ["N", 0.1667, 0.6667, 0.2439], ["N", 0.3333, 1.0, 0.2439], ["N", 0.1667, 0.1667, 0.2439], ["N", 0.3333, 0.5, 0.2439], ["N", 0.5, 0.8333, 0.2439], ["N", 0.5, 0.3333, 0.2439], ["N", 0.6667, 0.6667, 0.2439], ["N", 0.8333, 1.0, 0.2439], ["N", 0.6667, 0.1667, 0.2439], ["N", 0.8333, 0.5, 0.2439], ["N", 0.0, 0.8333, 0.2439], ["N", 1.0, 0.3333, 0.2439], ["H", 0.3333, 1.0, 0.2664], ["H", 0.1667, 0.1667, 0.2664], ["H", 0.3333, 0.5, 0.2664], ["H", 0.5, 0.8333, 0.2664], ["H", 0.6667, 0.6667, 0.2664], ["H", 0.6667, 0.1667, 0.2664], ["H", 0.8333, 0.5, 0.2664], ["H", 0.0, 0.8333, 0.2664], ["H", 1.0, 0.3333, 0.2664], ["Zr", 0.4445, 0.622, 0.8774], ["Be", 0.034, 0.0142, 0.7311], ["O", 0.8309, 0.4812, 0.8137], ["Zr", 0.8474, 0.6635, 0.7016], ["O", 0.9547, 0.3207, 0.7617], ["O", 0.9794, 0.8414, 0.7248], ["Be", 0.0739, 0.1503, 0.8891], ["Be", 0.648, 0.3269, 0.6906], ["O", 0.4525, 0.8236, 0.7969], ["O", 0.7981, 0.9288, 0.9296], ["O", 0.0859, 0.5448, 0.7916], ["O", 0.3344, 0.1399, 0.662], ["O", 0.2396, 0.9368, 0.7728], ["Zr", 0.6496, 0.506, 0.8304], ["Be", 0.6706, 0.0387, 0.8766], ["O", 0.4017, 0.511, 0.9142], ["Be", 0.8573, 0.3302, 0.6706], ["Zr", 0.1473, 0.9629, 0.9313], ["O", 0.7618, 0.581, 0.9619], ["O", 0.6353, 0.1146, 0.9014], ["O", 0.6736, 0.6782, 0.708], ["Be", 0.3986, 0.1255, 0.8264], ["Be", 0.8973, 0.7786, 0.826], ["O", 0.0855, 0.6728, 0.7022], ["O", 0.1728, 0.8173, 0.9581], ["O", 0.2992, 0.3505, 0.7072], ["O", 0.2172, 0.727, 0.7524], ["O", 0.5464, 0.7442, 0.8392], ["O", 0.8863, 0.1747, 0.9606], ["O", 0.242, 0.4961, 0.86], ["O", 0.0195, 0.7297, 0.8075], ["O", 0.3485, 0.9988, 0.9128], ["Zr", 0.1362, 0.0055, 0.8], ["O", 0.5383, 0.151, 0.8088], ["Be", 0.5449, 0.2785, 0.8752], ["O", 0.6569, 0.665, 0.8946], ["Be", 0.3448, 0.3878, 0.6743], ["O", 0.1912, 0.0699, 0.7124], ["O", 0.9649, 0.9433, 0.8272], ["O", 0.8374, 0.6737, 0.6602], ["Be", 0.5607, 0.6505, 0.6807], ["O", 0.7939, 0.0043, 0.8692], ["Be", 0.8076, 0.4675, 0.9502], ["O", 0.0743, 0.4983, 0.9043], ["Zr", 0.8136, 0.1535, 0.7367], ["O", 0.2086, 0.3418, 0.6563], ["O", 0.9933, 0.4744, 0.6592], ["Zr", 0.0286, 0.3571, 0.9367], ["Be", 0.9498, 0.6094, 0.834], ["O", 0.8659, 0.2897, 0.7057], ["O", 0.2712, 0.9549, 0.8277], ["O", 0.5241, 0.317, 0.9079], ["O", 0.5994, 0.795, 0.6622], ["O", 0.5645, 0.3882, 0.7953], ["Be", 0.9229, 0.0725, 0.9411], ["O", 0.5504, 0.9824, 0.85], ["Zr", 0.2436, 0.7762, 0.7984], ["Be", 0.2916, 0.4931, 0.7159], ["Be", 0.1116, 0.5053, 0.8705], ["Be", 0.9457, 0.5685, 0.7884], ["O", 0.7134, 0.3248, 0.6609], ["O", 0.4414, 0.6502, 0.7064], ["Be", 0.8105, 0.372, 0.8409], ["O", 0.1973, 0.3915, 0.9601], ["O", 0.03, 0.0213, 0.958], ["Zr", 0.3315, 0.8051, 0.9327], ["Be", 0.5195, 0.2376, 0.737], ["O", 0.9548, 0.1022, 0.7202], ["Be", 0.212, 0.7946, 0.6781], ["Be", 0.2998, 0.2258, 0.724], ["Zr", 0.2558, 0.3517, 0.8328], ["O", 0.4858, 0.505, 0.9621], ["O", 0.948, 0.7777, 0.9171], ["Be", 0.5603, 0.6687, 0.7288], ["O", 0.1755, 0.7763, 0.8972], ["Zr", 0.0851, 0.5267, 0.7403], ["O", 0.0112, 0.1939, 0.9142], ["Be", 0.7681, 0.4242, 0.7426], ["Zr", 0.1765, 0.8695, 0.7312], ["Zr", 0.9654, 0.6261, 0.8941], ["Zr", 0.5328, 0.1557, 0.9314], ["Be", 0.4035, 0.3187, 0.784], ["O", 0.7438, 0.7017, 0.8114], ["O", 0.5182, 0.2009, 0.7041], ["O", 0.3034, 0.7563, 0.8422], ["O", 0.7972, 0.4888, 0.9159], ["Zr", 0.3455, 0.9292, 0.8683], ["O", 0.6345, 0.9777, 0.7213], ["O", 0.7869, 0.2166, 0.8362], ["O", 0.3529, 0.4304, 0.793], ["O", 0.1449, 0.4642, 0.7009], ["Zr", 0.6066, 0.5116, 0.9261], ["O", 0.6665, 0.3132, 0.9602], ["Be", 0.1759, 0.0344, 0.6741], ["O", 0.4264, 0.7851, 0.8967], ["O", 0.3464, 0.6595, 0.9584], ["Zr", 0.4967, 0.8634, 0.6909], ["O", 0.3071, 0.1971, 0.8115], ["O", 0.3289, 0.1279, 0.957], ["O", 0.9899, 0.5184, 0.8552], ["O", 0.4268, 0.1452, 0.8611], ["O", 0.1523, 0.8754, 0.6611], ["O", 0.9059, 0.5465, 0.7544], ["O", 0.062, 0.2928, 0.8117], ["O", 0.7326, 0.454, 0.7114], ["Zr", 0.0402, 0.2298, 0.6835], ["O", 0.4884, 0.505, 0.6626], ["Zr", 0.8405, 0.8624, 0.8957], ["Be", 0.4286, 0.0848, 0.6801], ["O", 0.7703, 0.9967, 0.7965], ["Be", 0.6044, 0.2745, 0.7877], ["O", 0.0475, 0.0587, 0.6626], ["O", 0.4643, 0.4621, 0.851], ["O", 0.073, 0.0146, 0.8957], ["O", 0.8846, 0.6817, 0.8557], ["O", 0.5359, 0.6579, 0.7623], ["Be", 0.3571, 0.5141, 0.9475], ["Be", 0.3793, 0.5365, 0.7691], ["Be", 0.1247, 0.5654, 0.6787], ["O", 0.0649, 0.0412, 0.7651], ["Zr", 0.9043, 0.1078, 0.8312], ["O", 0.5063, 0.0115, 0.6612], ["O", 0.3327, 0.9126, 0.7012], ["O", 0.0984, 0.1968, 0.8571], ["O", 0.9496, 0.4678, 0.9609], ["O", 0.3997, 0.2545, 0.751], ["O", 0.6807, 0.3756, 0.8576], ["Be", 0.626, 0.1175, 0.8294], ["O", 0.6595, 0.2766, 0.7556], ["O", 0.2738, 0.6993, 0.6634], ["Zr", 0.6279, 0.7946, 0.7973], ["Be", 0.4636, 0.8253, 0.8329], ["Be", 0.0349, 0.3834, 0.7907], ["O", 0.8819, 0.1997, 0.6577], ["O", 0.2588, 0.5074, 0.7492], ["O", 0.4853, 0.9733, 0.9583]]}, "definitions": "The barrier for holes is the channel's valence edge less the insulator's, and that for electrons is the insulator's conduction edge less the channel's. By our own rule, the glass's valence edge passes over one filled level for every 20 anions, which in oxides usually puts it 0.2 to 0.7 eV under the highest, and with nitrogen can put it further. Its conduction edge passes over up to as many empty levels that are spread over fewer than ten atoms.", "run_times": ["r²SCAN and HSE06 on the channel's crystal (4 atoms): 11 s on 16 vCPUs (Intel Xeon).", "melt, quench and vibrations of the glass with PET-MAD, 6 runs (120 atoms): 2,564 to 3,360 s each on 4 vCPUs (AMD EPYC).", "r²SCAN relaxation of the glass in the DFT code, 6 runs (120 atoms): 174 to 343 s each on 16 vCPUs (AMD EPYC, Intel Xeon).", "levels of the glass in the DFT code, once with HSE06 and twice with dielectric-dependent PBE0, 6 runs (120 atoms): 174 to 747 s each on 16 vCPUs (AMD EPYC, Intel Xeon).", "melt and quench of the insulator on the channel with PET-MAD, 10 runs (304 atoms): 1,406 to 2,972 s each on 16 vCPUs (AMD EPYC).", "r²SCAN relaxation of the stack in the DFT code, 10 runs (394 atoms): 328 to 767 s each on 16 vCPUs (AMD EPYC, Intel Xeon)."]}